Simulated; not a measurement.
{"kind": "a ferroelectric domain wall's energy and its barrier to moving", "material": "AlN", "phase": "wurtzite (P6₃mc), whose non-polar parent has flat hexagonal layers. That phase is assumed, and needn't be the stable one, nor switch in practice", "condition": "a bulk crystal strained across its polar axis, by +4% in both directions, with c relaxed, as in a film", "wall": "180° wall on (21-30), an IDB* with a kink every 2½ cells, whose step moves those kinks", "method": "Plane-wave PAW DFT at 0 K, with no applied field and no zero-point energy, in our DFT code, whose builds are named with the runs below. The main method is r²SCAN+rVV10, on whose forces the structures were relaxed. The periodic cell has 108 sites and two walls, and is 29 Å long. Its first two vectors are the single domain's, and its third was free, under that domain's own stress, so that the energies are enthalpies. The two domains were joined at a plane and relaxed, from 3 starts. The learned potential PET-MAD then relaxed 15 shaken or shifted copies of one wall, and found no other low form that passed our tests. The step is a climbing elastic band of 7 images, on which one wall moves by 1.06 Å to its next like place, everywhere at once. PET-MAD relaxed 4 starting paths, and DFT 1 of them, with steps that the potential proposed. All that was done again in r²SCAN and PBEsol, each from its own relaxed crystal. The values in LDA and HSE06 are single points on the main method's structures, stretched to each one's own lattice, which tend to agree better than separate relaxations would. Our DFT code's energies are on a 4×3×1 k-mesh through Γ, where the relaxations had it shifted, at a cutoff of 540 eV (510 in HSE06). Its search for lower electronic states was on for each of those points, which were closed shells, without spin. A real wall moves far more easily, by small nuclei and with the help of heat.", "numerical_checks": "In a few early wurtzites and PbTiO₃, VASP's wall energies and barriers on the same structures lay within 3% of these. In 19 walls a search three times as wide changed no energy by over 0.1%, and lowered no barrier by over 3.4 mJ/m² (7%). In short cells of 17 wurtzites and PbTiO₃ the RPA's wall energies lay 3 to 14% over r²SCAN's, and its barriers within 9%. In AgI, CuI and CuBr its energies were 25 to 290% higher, and its barriers up to 41%. In nine fluorites its energies lay within 3%, but for the Pbca wall's, which were about 10 mJ/m² (35 to 71%) lower, and its barriers were up to 54% higher. In longer cells GaN's values moved by under 1%, and the energy and barrier of PbTiO₃'s 90° wall by 1.5 and 11%.", "series": ["The 180° wall on (21-30), an IDB* with a kink every 2½ cells, whose step moves those kinks, in bulk AlN that is strained across its polar axis, changing the biaxial strain"], "lab_check": "No measured barrier or binding energy was found, nor any directly measured wall energy, so those are unchecked. The main method met five of six marks on walls' structure and gap, which were set beforehand. At GaN's (10-10) wall one domain's Ga layers lie 7.5 pm along c from the other's N layers, against a measured 8 ± 1 (7% less), and the wall expands by 4.7 pm, against 0 ± 4, which is the miss (1.7% of the planes' spacing; Labat et al., doi:10.1021/acsnano.5b03857). That plane is lower than (11-20), as is seen. The gap there is unchanged within 0.4%, where luminescence suggests a fall of 0.55% (arXiv:1607.04036). That met its mark only barely, so small changes of a gap shouldn't be trusted. In GaN with 31% Sc, the steps between facing columns are 2% larger for the metals, and 15% smaller for N, than those imaged in a film that its authors modelled at that share (arXiv:2312.08645).", "wall_energy_mJ_per_m2": {"r²SCAN+rVV10": 235.7, "r²SCAN": 226.4, "PBEsol": 227.9, "LDA": 239.9, "HSE06": 229.2}, "barrier_to_one_step_mJ_per_m2": {"r²SCAN+rVV10": 128.7, "r²SCAN": 130.8, "PBEsol": 112.4, "LDA": 117.4, "HSE06": 126.8}, "agreement": "The methods agree on the sign of the wall's energy, and span 6% of the largest value. The methods agree on the sign of the barrier, and span 14% of the largest value.", "frame": "The wall lies in the xy plane, with the domain A above it and B below, and a step moves it upwards, so that B grows. From the non-polar parent, A's cations are shifted against its anions towards +x, and B's towards −x, and at a 90° wall both towards +z as well. A row is a line of atoms along x.", "in_r²SCAN+rVV10": {"single_domain": {"lattice_Å": {"a": 3.228, "c": 4.846}, "tensile_stress_GPa": {"a": 16.4, "c": 0.0}, "change_of_polarisation_as_the_wall_passes_by_Berry_phases_µC_per_cm2": 232.2}, "expansion_across_the_wall_pm": 4, "offset_of_A's_cation_lattice_from_B's_along_x_and_y_pm": [62, 0], "rows_across_the_wall": {"columns": "element, height above the wall (Å), shift along x (Å) from the middle of its three anions in the basal plane and the two along c", "rows": ["Al -6.7 -0.517", "Al -6.0 -0.517", "Al -5.6 -0.517", "Al -4.9 -0.516", "Al -4.6 -0.518", "Al -3.9 -0.517", "Al -3.5 -0.519", "Al -2.8 -0.516", "Al -2.5 -0.518", "Al -1.8 -0.516", "Al -1.4 -0.416", "Al -0.7 -0.415", "Al -0.4 -0.415", "Al 0.4 0.415", "Al 0.7 0.415", "Al 1.4 0.416", "Al 1.8 0.516", "Al 2.5 0.518", "Al 2.8 0.516", "Al 3.5 0.519", "Al 3.9 0.517", "Al 4.6 0.518", "Al 4.9 0.516", "Al 5.6 0.517", "Al 6.0 0.517", "Al 6.7 0.517", "Al 7.0 0.517"]}, "bonds_and_charges": {"about": "An ion's neighbours are the counter-ions within 1.27 times the mean of its three shortest bonds.", "in_a_domain": {"Al": {"ions_by_number_of_neighbours": {"4": 2}, "shortest_mean_longest_bond_Å": [1.906, 1.927, 1.934], "least_and_most_Bader_charge": [2.5, 2.5]}, "N": {"least_and_most_Bader_charge": [-2.5, -2.49]}}, "within_2.9_Å_of_the_wall": {"Al": {"ions_by_number_of_neighbours": {"4": 12}, "shortest_mean_longest_bond_Å": [1.901, 1.924, 1.941], "least_and_most_Bader_charge": [2.49, 2.5]}, "N": {"least_and_most_Bader_charge": [-2.5, -2.49]}}, "the_same_at_the_top_of_the_step": {"Al": {"ions_by_number_of_neighbours": {"4": 11}, "shortest_mean_longest_bond_Å": [1.896, 1.931, 2.316], "least_and_most_Bader_charge": [2.49, 2.5]}, "N": {"least_and_most_Bader_charge": [-2.5, -2.48]}}}, "step": {"wall's_area_in_the_cell_Å2": 41.4, "images'_energies_meV": [0, 109, 276, 332, 269, 332, 293, 107, 0], "share_of_the_step's_dipole_by_formal_charges": [0.0, 0.11, 0.22, 0.33, 0.5, 0.67, 0.76, 0.89, 1.0], "furthest_move": "Al, by 0.59 Å", "order": "The cell's 2 moving rows go one after another.", "field_that_would_tilt_every_image_below_the_start_to_first_order_MV_per_cm": 20.0}}, "in_r²SCAN": {"lattice_Å": {"a": 3.231, "c": 4.855}, "tensile_stress_GPa": {"a": 16.4, "c": 0.0}, "change_of_polarisation_as_the_wall_passes_by_Berry_phases_µC_per_cm2": 232.7}, "in_PBEsol": {"lattice_Å": {"a": 3.237, "c": 4.843}, "tensile_stress_GPa": {"a": 15.1, "c": 0.0}, "change_of_polarisation_as_the_wall_passes_by_Berry_phases_µC_per_cm2": 227.6}, "band_edges": {"about": "On the k-mesh, with the potentials lined up in the middles of the domains.", "r²SCAN+rVV10": {"gap_of_a_single_domain_eV": 4.057, "gap_of_the_cell_with_walls_eV": 3.965, "shifts_of_its_valence_and_conduction_edges_eV": [0.07, -0.03]}, "HSE06": {"gap_of_a_single_domain_eV": 4.79, "gap_of_the_cell_with_walls_eV": 4.698, "shifts_of_its_valence_and_conduction_edges_eV": [0.07, -0.03]}}, "structure_in_r²SCAN+rVV10": {"about": "The atoms within 5.5 Å of the plane where the domains were joined, in Å.", "cell": [[4.846, 0.0, 0.0], [0.0, 8.54, 0.0], [0.0, 3.052, 28.603]], "atoms": ["Al -0.391 -0.001 -4.947", "N 2.548 -0.001 -4.948", "Al 2.030 1.830 -4.599", "N 0.125 1.830 -4.596", "Al -0.392 5.490 -3.893", "N 2.548 5.487 -3.893", "Al 2.030 7.316 -3.543", "N 0.124 7.318 -3.539", "Al -0.393 2.438 -2.831", "N 2.550 2.441 -2.837", "Al 2.029 4.268 -2.480", "N 0.126 4.267 -2.484", "Al -0.394 7.934 -1.773", "N 2.551 7.928 -1.781", "Al 2.048 1.210 -1.450", "N 0.113 1.214 -1.442", "Al -0.376 4.903 -0.738", "N 2.538 4.889 -0.736", "Al 2.047 6.699 -0.388", "N 0.115 6.711 -0.382", "Al 0.214 1.841 0.390", "N 2.146 1.829 0.384", "Al 2.637 3.637 0.740", "N -0.276 3.650 0.737", "Al 0.213 7.330 1.452", "N 2.148 7.326 1.444", "Al 2.656 0.606 1.775", "N -0.289 0.612 1.783", "Al 0.232 4.272 2.482", "N 2.135 4.273 2.486", "Al 2.654 6.102 2.833", "N -0.288 6.098 2.839", "Al 0.232 1.224 3.545", "N 2.137 1.222 3.541", "Al 2.654 3.050 3.895", "N -0.286 3.052 3.894", "Al 0.231 6.710 4.601", "N 2.136 6.710 4.598", "Al 2.653 8.541 4.949", "N -0.287 8.540 4.950"]}, "run_times": ["r²SCAN+rVV10 relaxation of the unit cell in our DFT code, with starts or steps proposed by the learned potential PET-MAD, and its Berry phases, 2 runs (4 atoms): 26 to 50 s each on 8 vCPUs (AMD EPYC).", "r²SCAN+rVV10 relaxations and elastic bands of a clean wall in our DFT code, with starts or steps proposed by the learned potential PET-MAD (108 atoms): 762 s on 8 vCPUs (AMD EPYC).", "r²SCAN+rVV10 single points in our DFT code, with a search for lower electronic states (108 atoms): 97 s on 8 vCPUs (AMD EPYC).", "LDA relaxation of the unit cell in our DFT code, with starts or steps proposed by the learned potential PET-MAD, and its Berry phases, 2 runs (4 atoms): 17 to 19 s each on 8 vCPUs (AMD EPYC).", "LDA single points in our DFT code, with a search for lower electronic states (108 atoms): 53 s on 8 vCPUs (AMD EPYC).", "HSE06 relaxation of the unit cell in our DFT code, with starts or steps proposed by the learned potential PET-MAD, 2 runs (4 atoms): 19 to 23 s each on 8 vCPUs (AMD EPYC).", "HSE06 single points in our DFT code, with a search for lower electronic states (108 atoms): 35 s on one H200.", "r²SCAN relaxation of the unit cell in our DFT code, with starts or steps proposed by the learned potential PET-MAD, and its Berry phases, 2 runs (4 atoms): 22 to 28 s each on 8 vCPUs (AMD EPYC).", "r²SCAN relaxations and elastic bands of a clean wall in our DFT code, with starts or steps proposed by the learned potential PET-MAD (108 atoms): 770 s on 8 vCPUs (AMD EPYC).", "r²SCAN single points in our DFT code, with a search for lower electronic states (108 atoms): 73 s on 8 vCPUs (AMD EPYC).", "PBEsol relaxation of the unit cell in our DFT code, with starts or steps proposed by the learned potential PET-MAD, and its Berry phases, 2 runs (4 atoms): 20 to 32 s each on 8 vCPUs (AMD EPYC).", "PBEsol relaxations and elastic bands of a clean wall in our DFT code, with starts or steps proposed by the learned potential PET-MAD (108 atoms): 540 s on 8 vCPUs (AMD EPYC).", "PBEsol single points in our DFT code, with a search for lower electronic states (108 atoms): 57 s on 8 vCPUs (AMD EPYC)."]}